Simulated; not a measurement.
{"material": "amorphous Si₁O₁.₂₂N₀.₅₂ on monolayer WS₂", "family": "amorphous insulators on monolayer channels", "design": {"channel": "WS2", "host": "Si", "guest": null, "share": 0.2, "nitrogen": 0.3}, "what": "one periodic stack of amorphous Si₁O₁.₂₂N₀.₅₂ and monolayer WS₂, with two interfaces", "formula": "W12H8N26O61S24Si48", "method": "A stack is periodic, with one perfect trigonal prismatic sheet of 12 formula units between the two faces of a film of the insulator. The film was melted and quenched alone by the learned potential PET-MAD, with every mass set to 25 u, and four hydrogens on each face, which extra anions balance (two H₂O in an oxide). Restraints kept it within 21 Å, the anions apart, and each hydrogen on an anion near its face. That potential, with D3's dispersion, laid the sheet on the film and set the stack's height. Then r²SCAN+rVV10 relaxed its atoms for up to about eight steps at Γ, and r²SCAN at one other k-point lined up the sheet and the film's middle by the potentials at their atoms. The insulator's edges are medians over 6 cells of the glass alone, which PET-MAD quenched and r²SCAN relaxed. They are from PBE0 with 1/ε∞ of exact exchange, in one snapshot of PET-MAD's zero-point and 300 K vibrations. The sheet is cut from the 2H crystal, as r²SCAN+rVV10 relaxes that. Its edges are the free sheet's in HSE06, each moved as spin–orbit coupling moves r²SCAN's. The code is our DFT code, but for the crystal, the spin–orbit shifts and the glass's ε∞, which are VASP's.", "check_against_measurements": {"summary": "This method failed its check, against 20 barriers for holes by photoemission on MoS₂ and WS₂ of one or more layers. A change of insulator was 1.31 eV off (root mean square), where 0.5 was allowed and predicting no change gives 1.28. The values were 1.0 eV off, and the worst, one each of TiO₂ and ZnO, 2.5 eV. Three changes of channel on silica were 0.95 eV off, against 0.57. Six conduction edges by internal photoemission were from 0.4 eV too low to 1.4 eV too high. These figures are from before hydrogen was tethered to the anions in the melt. The channel's gap, which the barrier for electrons subtracts, is unchecked, as are the density, the permittivity and the bonds.", "properties": {}}, "caveats": ["The barriers rest on the dipoles of the film's faces, which the potential and the assumed amount of hydrogen set, and the standard errors leave that out. The potential feels no long-range field, and nothing keeps a film unpolarised. So a stack's barriers are for the film's middle, between faces whose own can differ by 2 eV. An insulator that is grown on a sheet may meet it quite differently, and its screening of the sheet's gap isn't included.", "A stack has a gap if r²SCAN gives it over 0.3 eV at its one k-point. The others are averaged in, and the mean is unsound if they are the majority.", "By our own rule, a cell is partly crystallised if its cations' strongest Bragg peak is over half a perfect crystal's. Glassy ones have 0.15 to 0.4 of it, and some lie between.", "The hybrid's gaps of these glasses can miss those of real films by about 2 eV either way. Silica's is 9.9 eV against a measured 8.9 (Afanas'ev and Stesmans, 2000).", "The quick quench leaves defects in some films, such as molecules of water, or silicon with under four anions."], "against_photoemission": "This very pair wasn't compared. In the check's SiO₂ on monolayer WS₂, the barrier for holes is 0.97 eV above one group's measured value. In the check's SiO₂ on multilayer WS₂, the insulator's conduction edge over the channel's valence edge is 0.59 eV above one group's measured value, and the barrier for holes is 0.85 eV above one group's measured value. Nitrogen moves the valence edge, and this design may miss by another amount.", "this_stack": {"electron_barrier_ev": 2.482, "hole_barrier_ev": 2.005, "r2scan_gap_at_one_k_point_ev": 0.065}, "mean_of_all_stacks": {"electron_barrier_ev": 2.387, "hole_barrier_ev": 2.098, "percent_with_a_gap": 56.25}, "partly_crystallised": false, "strongest_bragg_peak_of_the_cations": 0.231, "closest_pair_across_without_hydrogen": {"atoms": "S–O", "angstrom": 2.98}, "hydrogens_on_no_anion": 0, "oxygens_with_two_or_more_hydrogens": 1, "silicons_with_under_four_anions": 7, "quench_ps": 13.8, "structure_from_learned_potential": {"lattice_angstrom": [[10.97, 0.0, 0.0], [-5.485, 9.5, 0.0], [0.0, 0.0, 29.016]], "sites_fractional": [["W", 0.166, 0.6723, 0.0566], ["S", 0.8305, 0.3376, 0.0033], ["S", 0.8318, 0.3393, 0.1109], ["W", 0.331, 0.0054, 0.0575], ["S", 0.9978, 0.6716, 0.0032], ["S", 0.9971, 0.6728, 0.1087], ["W", 0.1645, 0.1716, 0.0572], ["S", 0.8305, 0.8386, 0.0029], ["S", 0.8313, 0.8389, 0.1107], ["W", 0.3318, 0.5051, 0.0572], ["S", 0.9977, 0.1717, 0.0032], ["S", 0.9973, 0.1718, 0.1108], ["W", 0.4977, 0.8383, 0.0572], ["S", 0.1645, 0.5046, 0.0033], ["S", 0.164, 0.5046, 0.1104], ["W", 0.4977, 0.3389, 0.0578], ["S", 0.1658, 0.0063, 0.0031], ["S", 0.164, 0.0052, 0.111], ["W", 0.6643, 0.6717, 0.057], ["S", 0.3316, 0.3384, 0.0035], ["S", 0.3305, 0.3385, 0.1113], ["W", 0.8305, 0.0048, 0.057], ["S", 0.4975, 0.6718, 0.0032], ["S", 0.4981, 0.6721, 0.111], ["W", 0.6642, 0.1717, 0.0576], ["S", 0.3316, 0.8391, 0.0034], ["S", 0.3304, 0.838, 0.111], ["W", 0.8293, 0.5034, 0.0568], ["S", 0.4982, 0.1734, 0.0045], ["S", 0.4977, 0.1719, 0.1116], ["W", 0.9981, 0.8411, 0.0565], ["S", 0.6636, 0.5044, 0.0033], ["S", 0.6654, 0.5061, 0.1111], ["W", 0.9971, 0.3378, 0.057], ["S", 0.6638, 0.0054, 0.0035], ["S", 0.6644, 0.0049, 0.1112], ["N", 0.4839, 0.2074, 0.4499], ["Si", 0.5911, 0.7791, 0.3972], ["O", 0.3515, 0.6732, 0.6455], ["N", 0.0843, 0.6, 0.6152], ["O", 0.5322, 0.765, 0.7139], ["O", 0.7585, 0.8709, 0.8487], ["O", 0.9867, 0.4551, 0.4559], ["O", 0.6978, 0.6413, 0.607], ["Si", 0.2541, 0.7282, 0.6237], ["N", 0.8482, 0.1122, 0.5022], ["Si", 0.7608, 0.985, 0.8123], ["O", 0.4986, 0.0611, 0.3837], ["O", 0.5537, 0.0162, 0.7448], ["O", 0.8681, 0.4063, 0.6566], ["O", 0.6246, 0.8359, 0.5976], ["Si", 0.9522, 0.8168, 0.6743], ["Si", 0.3107, 0.1131, 0.3148], ["Si", 0.9988, 0.5613, 0.6679], ["O", 0.756, 0.9237, 0.7601], ["O", 0.2455, 0.8348, 0.6617], ["O", 0.5633, 0.3864, 0.3725], ["N", 0.4551, 0.6867, 0.8311], ["N", 0.8941, 0.0157, 0.3394], ["O", 0.628, 0.5384, 0.2944], ["Si", 0.9604, 0.2183, 0.7658], ["N", 0.1057, 0.9727, 0.6925], ["O", 0.6952, 0.4855, 0.6798], ["N", 0.4082, 0.0249, 0.9049], ["O", 0.5915, 0.0309, 0.4697], ["O", 0.3067, 0.0459, 0.6101], ["Si", 0.4961, 0.9793, 0.3376], ["Si", 0.6661, 0.9895, 0.618], ["Si", 0.0343, 0.1326, 0.3068], ["O", 0.2178, 0.5369, 0.3506], ["O", 0.7528, 0.3988, 0.4239], ["Si", 0.1845, 0.9369, 0.6454], ["N", 0.6165, 0.9629, 0.3027], ["N", 0.4832, 0.4033, 0.767], ["Si", 0.5369, 0.5192, 0.5044], ["O", 0.9449, 0.4117, 0.3652], ["Si", 0.0021, 0.5291, 0.5641], ["N", 0.6119, 0.2402, 0.8104], ["N", 0.9928, 0.9068, 0.4078], ["Si", 0.6507, 0.6956, 0.3051], ["O", 0.2753, 0.407, 0.5936], ["O", 0.6372, 0.3235, 0.6072], ["N", 0.6922, 0.2581, 0.5238], ["Si", 0.6815, 0.1153, 0.7115], ["Si", 0.4924, 0.2676, 0.783], ["Si", 0.9016, 0.0488, 0.5466], ["Si", 0.0005, 0.5929, 0.2505], ["O", 0.3107, 0.1403, 0.3704], ["O", 0.6, 0.4976, 0.4563], ["Si", 0.11, 0.614, 0.4677], ["Si", 0.6872, 0.3903, 0.5566], ["O", 0.9224, 0.109, 0.2633], ["Si", 0.5968, 0.3742, 0.4257], ["O", 0.6262, 0.6783, 0.5245], ["O", 0.0999, 0.7559, 0.2704], ["O", 0.0841, 0.74, 0.4497], ["O", 0.0368, 0.1566, 0.7337], ["O", 0.4436, 0.2578, 0.2944], ["Si", 0.3971, 0.4112, 0.721], ["O", 0.9569, 0.6742, 0.688], ["Si", 0.7009, 0.8678, 0.7088], ["Si", 0.1685, 0.5134, 0.7485], ["O", 0.1598, 0.092, 0.2968], ["N", 0.3529, 0.9799, 0.3067], ["Si", 0.4885, 0.7715, 0.3024], ["Si", 0.8769, 0.3652, 0.4155], ["Si", 0.4144, 0.6257, 0.6871], ["O", 0.0257, 0.8448, 0.6215], ["O", 0.5643, 0.4174, 0.5387], ["Si", 0.7854, 0.9831, 0.2916], ["Si", 0.2458, 0.3944, 0.362], ["N", 0.3037, 0.5033, 0.7265], ["O", 0.8279, 0.2123, 0.7388], ["N", 0.7101, 0.0064, 0.6745], ["Si", 0.131, 0.1392, 0.6949], ["O", 0.8067, 0.1033, 0.5837], ["O", 0.4203, 0.0559, 0.5292], ["Si", 0.3727, 0.0821, 0.4104], ["O", 0.0803, 0.173, 0.6448], ["N", 0.4934, 0.5307, 0.6758], ["Si", 0.2374, 0.8041, 0.3009], ["Si", 0.747, 0.06, 0.4523], ["O", 0.3912, 0.1011, 0.7768], ["O", 0.0657, 0.1519, 0.5572], ["Si", 0.8221, 0.2238, 0.5381], ["Si", 0.507, 0.4037, 0.3235], ["O", 0.2246, 0.6502, 0.7831], ["O", 0.3836, 0.9027, 0.8182], ["Si", 0.5211, 0.0577, 0.7966], ["N", 0.258, 0.6378, 0.4396], ["N", 0.5228, 0.0847, 0.9076], ["Si", 0.278, 0.6832, 0.3825], ["O", 0.3217, 0.8239, 0.5781], ["O", 0.912, 0.1306, 0.8134], ["Si", 0.049, 0.4214, 0.3237], ["N", 0.2523, 0.3776, 0.4172], ["O", 0.8551, 0.5816, 0.2333], ["O", 0.0659, 0.3801, 0.7794], ["Si", 0.5454, 0.1389, 0.492], ["O", 0.0828, 0.6151, 0.1966], ["N", 0.7315, 0.9208, 0.4225], ["Si", 0.8532, 0.9034, 0.3844], ["O", 0.6283, 0.2133, 0.6871], ["Si", 0.3634, 0.754, 0.8094], ["O", 0.8503, 0.8877, 0.5556], ["O", 0.3377, 0.7427, 0.2806], ["N", 0.7804, 0.7778, 0.685], ["Si", 0.7031, 0.356, 0.6581], ["N", 0.6985, 0.7495, 0.3613], ["O", 0.5525, 0.0365, 0.6051], ["N", 0.4548, 0.7992, 0.364], ["O", 0.3865, 0.4443, 0.331], ["O", 0.1114, 0.6179, 0.5234], ["O", 0.9581, 0.3617, 0.5581], ["O", 0.2952, 0.2535, 0.6995], ["O", 0.818, 0.199, 0.4202], ["N", 0.1032, 0.2982, 0.3271], ["O", 0.1939, 0.7511, 0.3561], ["O", 0.849, 0.5218, 0.558], ["O", 0.49, 0.647, 0.4276], ["O", 0.3786, 0.4928, 0.4977], ["Si", 0.1538, 0.2587, 0.5988], ["Si", 0.6634, 0.6066, 0.6623], ["N", 0.017, 0.4717, 0.2757], ["N", 0.749, 0.8238, 0.2662], ["Si", 0.4021, 0.9944, 0.5807], ["O", 0.638, 0.0181, 0.8239], ["O", 0.0901, 0.5435, 0.7074], ["Si", 0.1205, 0.8874, 0.4253], ["Si", 0.6975, 0.7553, 0.5718], ["Si", 0.3346, 0.524, 0.4468], ["H", 0.7734, 0.5409, 0.2531], ["H", 0.8301, 0.8274, 0.2483], ["H", 0.0474, 0.6442, 0.1687], ["H", 0.1065, 0.5447, 0.1864], ["H", 0.5488, 0.745, 0.8475], ["H", 0.8234, 0.9069, 0.8742], ["H", 0.7096, 0.2997, 0.823], ["H", 0.4425, 0.5943, 0.8189]]}, "structure_after_r2scan": {"lattice_angstrom": [[10.97, 0.0, 0.0], [-5.485, 9.5, 0.0], [0.0, 0.0, 29.016]], "sites_fractional": [["W", 0.1645, 0.6949, 0.0578], ["S", 0.8294, 0.3606, 0.0041], ["S", 0.8308, 0.3618, 0.1123], ["W", 0.3299, 0.0279, 0.0585], ["S", 0.9965, 0.6949, 0.0043], ["S", 0.9962, 0.6955, 0.1106], ["W", 0.1634, 0.1948, 0.0583], ["S", 0.8299, 0.8619, 0.0042], ["S", 0.8302, 0.8618, 0.1122], ["W", 0.3315, 0.5282, 0.058], ["S", 0.9967, 0.1941, 0.0042], ["S", 0.9967, 0.1948, 0.1123], ["W", 0.4967, 0.8612, 0.0585], ["S", 0.1638, 0.5275, 0.0041], ["S", 0.1642, 0.5267, 0.1112], ["W", 0.4971, 0.362, 0.0587], ["S", 0.1643, 0.029, 0.0043], ["S", 0.1635, 0.0285, 0.1123], ["W", 0.6638, 0.6948, 0.0582], ["S", 0.3306, 0.3611, 0.0043], ["S", 0.33, 0.3614, 0.1124], ["W", 0.8302, 0.0283, 0.0584], ["S", 0.4975, 0.6953, 0.0043], ["S", 0.4973, 0.6947, 0.1123], ["W", 0.664, 0.1952, 0.0586], ["S", 0.3307, 0.8616, 0.0044], ["S", 0.3298, 0.861, 0.1124], ["W", 0.8286, 0.5267, 0.058], ["S", 0.4974, 0.1958, 0.0052], ["S", 0.4967, 0.1946, 0.1126], ["W", 0.9971, 0.8635, 0.058], ["S", 0.6628, 0.5277, 0.0042], ["S", 0.6639, 0.5285, 0.1124], ["W", 0.996, 0.3603, 0.0579], ["S", 0.6633, 0.0283, 0.0045], ["S", 0.6635, 0.0279, 0.1125], ["N", 0.5008, 0.2067, 0.4483], ["Si", 0.5845, 0.7744, 0.3957], ["O", 0.3577, 0.674, 0.6437], ["N", 0.0885, 0.596, 0.6149], ["O", 0.5348, 0.7603, 0.7124], ["O", 0.759, 0.8667, 0.8479], ["O", 0.9895, 0.4337, 0.4595], ["O", 0.7049, 0.6375, 0.6059], ["Si", 0.2576, 0.7267, 0.6224], ["N", 0.854, 0.1083, 0.5004], ["Si", 0.7623, 0.9804, 0.8111], ["O", 0.5416, 0.0903, 0.3756], ["O", 0.559, 0.0111, 0.7434], ["O", 0.8709, 0.4025, 0.6558], ["O", 0.6304, 0.83, 0.5971], ["Si", 0.955, 0.813, 0.6725], ["Si", 0.3128, 0.1035, 0.3179], ["Si", 0.0016, 0.5576, 0.667], ["O", 0.7577, 0.9177, 0.7592], ["O", 0.2472, 0.8304, 0.6613], ["O", 0.5759, 0.3852, 0.3713], ["N", 0.4585, 0.6847, 0.8322], ["N", 0.8922, 0.0045, 0.3391], ["O", 0.6245, 0.5286, 0.2932], ["Si", 0.963, 0.2144, 0.7648], ["N", 0.1072, 0.9695, 0.691], ["O", 0.6958, 0.4793, 0.6788], ["N", 0.347, 0.0212, 0.9022], ["O", 0.5933, 0.0211, 0.4721], ["O", 0.3136, 0.0455, 0.6109], ["Si", 0.5071, 0.9819, 0.3349], ["Si", 0.6719, 0.9849, 0.6162], ["Si", 0.0355, 0.1249, 0.3086], ["O", 0.2233, 0.5328, 0.3507], ["O", 0.7681, 0.4108, 0.4256], ["Si", 0.1883, 0.9341, 0.6446], ["N", 0.6162, 0.9493, 0.2992], ["N", 0.4798, 0.395, 0.7649], ["Si", 0.5398, 0.5148, 0.5025], ["O", 0.9529, 0.4107, 0.3676], ["Si", 0.0065, 0.523, 0.5638], ["N", 0.6035, 0.2307, 0.8109], ["N", 0.9686, 0.8709, 0.4082], ["Si", 0.6442, 0.6846, 0.3034], ["O", 0.2709, 0.4044, 0.5964], ["O", 0.6392, 0.3187, 0.6059], ["N", 0.6998, 0.2549, 0.523], ["Si", 0.6856, 0.1109, 0.7099], ["Si", 0.4887, 0.2587, 0.7805], ["Si", 0.907, 0.0431, 0.5441], ["Si", 0.9938, 0.5868, 0.254], ["O", 0.3198, 0.129, 0.3731], ["O", 0.5995, 0.4941, 0.4541], ["Si", 0.104, 0.601, 0.4674], ["Si", 0.6921, 0.3857, 0.555], ["O", 0.9274, 0.1003, 0.2635], ["Si", 0.6064, 0.3721, 0.4248], ["O", 0.6319, 0.6737, 0.5232], ["O", 0.0993, 0.7519, 0.27], ["O", 0.0539, 0.705, 0.4478], ["O", 0.0399, 0.1526, 0.7332], ["O", 0.4436, 0.2476, 0.2954], ["Si", 0.3977, 0.4064, 0.7184], ["O", 0.9575, 0.6696, 0.6864], ["Si", 0.7033, 0.8634, 0.7074], ["Si", 0.1717, 0.5096, 0.7475], ["O", 0.1625, 0.0861, 0.3001], ["N", 0.3556, 0.9715, 0.3072], ["Si", 0.484, 0.7632, 0.3015], ["Si", 0.8804, 0.3609, 0.4171], ["Si", 0.4172, 0.6223, 0.6849], ["O", 0.0303, 0.8414, 0.62], ["O", 0.5706, 0.4146, 0.5369], ["Si", 0.7876, 0.9722, 0.2904], ["Si", 0.2475, 0.3883, 0.363], ["N", 0.305, 0.4994, 0.7238], ["O", 0.831, 0.2093, 0.7378], ["N", 0.7156, 0.0027, 0.6732], ["Si", 0.131, 0.135, 0.6933], ["O", 0.8111, 0.0962, 0.5822], ["O", 0.4284, 0.0609, 0.53], ["Si", 0.3911, 0.0649, 0.4101], ["O", 0.0745, 0.1658, 0.6441], ["N", 0.4965, 0.5275, 0.6741], ["Si", 0.2367, 0.797, 0.3007], ["Si", 0.7461, 0.0531, 0.451], ["O", 0.3937, 0.0933, 0.7712], ["O", 0.0698, 0.1477, 0.5564], ["Si", 0.8296, 0.221, 0.5361], ["Si", 0.508, 0.3937, 0.3239], ["O", 0.2293, 0.644, 0.783], ["O", 0.3862, 0.8992, 0.817], ["Si", 0.5221, 0.0513, 0.7947], ["N", 0.2534, 0.6297, 0.4391], ["N", 0.4613, 0.0688, 0.9053], ["Si", 0.275, 0.6814, 0.3826], ["O", 0.3237, 0.8237, 0.5771], ["O", 0.9133, 0.126, 0.8123], ["Si", 0.0533, 0.4181, 0.3254], ["N", 0.2555, 0.3731, 0.4181], ["O", 0.8463, 0.5754, 0.2404], ["O", 0.07, 0.3756, 0.7784], ["Si", 0.5511, 0.1356, 0.4911], ["O", 0.0636, 0.602, 0.1985], ["N", 0.7261, 0.914, 0.4208], ["Si", 0.8455, 0.8886, 0.3837], ["O", 0.6321, 0.2092, 0.6861], ["Si", 0.3652, 0.7492, 0.8101], ["O", 0.8565, 0.8831, 0.5549], ["O", 0.3345, 0.7336, 0.2791], ["N", 0.7833, 0.7738, 0.6837], ["Si", 0.7056, 0.3513, 0.6565], ["N", 0.6868, 0.7408, 0.3591], ["O", 0.5569, 0.0307, 0.6048], ["N", 0.4524, 0.7969, 0.3629], ["O", 0.3873, 0.4335, 0.3321], ["O", 0.1163, 0.61, 0.5235], ["O", 0.9621, 0.3547, 0.5598], ["O", 0.2954, 0.2501, 0.6963], ["O", 0.8117, 0.1931, 0.4199], ["N", 0.1035, 0.2917, 0.3283], ["O", 0.1852, 0.7362, 0.3538], ["O", 0.854, 0.517, 0.5583], ["O", 0.4883, 0.6466, 0.4283], ["O", 0.3819, 0.4908, 0.4981], ["Si", 0.1497, 0.2547, 0.5985], ["Si", 0.6667, 0.6016, 0.6608], ["N", 0.0169, 0.4669, 0.2775], ["N", 0.7503, 0.8126, 0.2656], ["Si", 0.4076, 0.9944, 0.5801], ["O", 0.6398, 0.014, 0.8227], ["O", 0.0903, 0.5411, 0.7078], ["Si", 0.0794, 0.8709, 0.4461], ["Si", 0.7032, 0.7505, 0.5702], ["Si", 0.3342, 0.5203, 0.4471], ["H", 0.7684, 0.5409, 0.2619], ["H", 0.8265, 0.8116, 0.2463], ["H", 0.0354, 0.6388, 0.1713], ["H", 0.0963, 0.5383, 0.1889], ["H", 0.5523, 0.7422, 0.8486], ["H", 0.8234, 0.9014, 0.8734], ["H", 0.6955, 0.2905, 0.8273], ["H", 0.4413, 0.5889, 0.8221]]}, "definitions": "The barrier for holes is the channel's valence edge less the insulator's, and that for electrons is the insulator's conduction edge less the channel's. By our own rule, the glass's valence edge passes over one filled level for every 20 anions, which in oxides usually puts it 0.2 to 0.7 eV under the highest, and with nitrogen can put it further. Its conduction edge passes over up to as many empty levels that are spread over fewer than ten atoms.", "run_times": ["r²SCAN and HSE06 on the channel in our DFT code, 2 runs (3 to 12 atoms): 22 to 28 s each on 16 vCPUs (AMD EPYC, Intel Xeon).", "melt, quench and vibrations of the glass with PET-MAD, 6 runs (118 atoms): 2,823 to 2,901 s each on 4 vCPUs (AMD EPYC).", "r²SCAN relaxation of the glass in our DFT code, 6 runs (118 atoms): 81 to 374 s each on 16 vCPUs (AMD EPYC, Intel Xeon).", "levels of the glass in our DFT code, once with HSE06 and twice with dielectric-dependent PBE0, 6 runs (118 atoms): 159 to 203 s each on 16 vCPUs (AMD EPYC).", "melt and quench of the film with PET-MAD, 16 runs (143 atoms): 2,606 to 3,207 s each on 4 vCPUs (AMD EPYC).", "relaxation of the sheet on the film with PET-MAD and D3, 16 runs (179 atoms): 209 to 434 s each on 4 vCPUs (Intel Xeon).", "r²SCAN+rVV10 relaxation of the stack in our DFT code, 16 runs (179 atoms): 82 to 171 s each on 16 vCPUs (AMD EPYC)."]}